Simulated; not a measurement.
{"formula": "Mg2Ga13", "space_group": "R-3m", "property": "relaxed structure and formation energy", "method": {"name": "r²SCAN", "program": "dft", "known_error": "On alloys and other crystals with few anions or none in our tests, it missed measured formation enthalpies by 0.05 eV per atom and volumes by 1.5% on average. Its competing phases and elements may have used any of our builds. Put on one zero, their energies agreed within 0.13 meV per atom in nine of ten, but about one magnetic run in fifty ended in another state."}, "notes": ["A learned potential took the relaxation's first steps, and DFT finished it. No distortion of lower symmetry was looked for, except any that an order of spins or orbitals brings, so the crystal may be unstable against one.", "The hull is built from a list of measured and predicted phases of these elements, in the same method. Most of those were relaxed by a learned potential and then loosely by DFT, which in a few left the potential's cell as it was.", "The states at the Fermi level are averaged over about 0.1 eV.", "A label such as Ga1 counts that element's sites, in the structure's order.", "The formation energy is relative to hcp Mg and α-Ga.", "Our list of phases has no other structure of this formula, so none was compared."], "structure": {"cell": {"a": 7.618, "c": 17.501}, "sites": [["Mg", "6c", 0, 0, 0.2588], ["Ga", "3a", 0, 0, 0], ["Ga", "18h", 0.1198, 0.8802, 0.3974], ["Ga", "18h", 0.1245, 0.8755, 0.1286]], "relaxed_in": "r²SCAN", "before_relaxation": {"source": "a calculated one from the Alexandria database", "space_group": "R-3m", "cell": {"a": 7.67, "c": 18.202}, "sites": [["Mg", "6c", 0, 0, 0.2611], ["Ga", "3a", 0, 0, 0], ["Ga", "18h", 0.1204, 0.8796, 0.3966], ["Ga", "18h", 0.1245, 0.8755, 0.1311]]}}, "values": {"formation_energy_eV_per_atom": 0.037, "energy_above_hull_meV_per_atom": 101, "cohesive_energy_eV_per_atom": 2.65, "band_gap_eV": 0.0, "states_at_fermi_level_per_eV_per_atom": 0.4, "unenhanced_sommerfeld_coefficient_mJ_per_K2_per_mol_of_atoms": 0.94, "density_g_per_cm3": 5.41, "volume_Å3_per_atom": 19.55, "magnetic_order": "none", "dimensions_of_bonding": 3, "is_polar": false, "nearest_neighbours_Å": {"Ga–Ga": 2.56, "Mg–Ga": 2.81}, "neighbours": {"Mg": "9 Ga (3 at 2.81, 3 at 2.82 and 3 at 2.90 Å)", "Ga1": "6 Ga at 2.79 Å", "Ga2": "6 Ga at 2.56 to 2.74 Å and 2 Mg at 2.82 and 2.90 Å", "Ga3": "8 Ga at 2.65 to 3.06 Å and 1 Mg at 2.81 Å"}, "lowest_mixture_of_other_formulas": [{"formula": "Ga", "share_of_atoms": 0.533}, {"formula": "Mg2Ga5", "space_group": "I4/mmm", "share_of_atoms": 0.467, "formation_energy_eV_per_atom": -0.137, "structure_is_from": "the Materials Project"}], "energy_above_that_mixture_meV_per_atom": 101}, "notes_on_the_results": {"notes": ["No moments survive from a start with parallel spins."]}, "run_times": {"relaxation_and_ground_state": ["The learned potential PET-MAD, first guess at the structure, which DFT may not use (15 atoms): 14 s on 4 vCPUs (Intel Xeon).", "r²SCAN single point, 3 runs (15 atoms): from 8 s (5×5×5 k-mesh, light settings) to 16 s (5×5×5 k-mesh, spin-polarised, light settings) on 4 vCPUs (Intel Xeon), summing to 36 s.", "r²SCAN single point (15 atoms, 7×7×7 k-mesh): 9 s on 16 vCPUs (Intel Xeon).", "r²SCAN relaxation, 2 runs (15 atoms): 12 s (5×5×5 k-mesh, 5 steps) and 12 s (7×7×7 k-mesh, 4 steps) on 16 vCPUs (Intel Xeon).", "r²SCAN single point with band energies (15 atoms, 175 k-points, bands at 101 k-points): 17 s on 16 vCPUs (Intel Xeon).", "Together these used 17 vCPU-minutes."]}}